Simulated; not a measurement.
{"property": "adsorption energy", "adsorbate": "As(NMe2)3", "adsorbate_name": "tris(dimethylamino)arsine", "adsorbate_formula": "C6H18AsN3", "surface": "bare Cu(111)", "series": ["Adsorption of compounds of As on bare Cu(111), changing the ligands", "Adsorption of the compounds M(NMe2)3 on bare Cu(111), changing the central atom M", "Adsorption of As(NMe2)3 on the metals, nitrides and oxides that meet in selective deposition, changing the surface"], "definition": "The energy of the slab with one adsorbate, less those of the relaxed clean slab and the free adsorbate, so that a negative one means binding. It has no zero-point, thermal or spin–orbit term.", "method": "Plane-wave PAW DFT, with a dipole correction and Gaussian smearing of 0.2 eV, extrapolated to none. r²SCAN+rVV10 relaxed the slabs at a cutoff of 570 eV with a shifted 2×2 mesh, and their energies are single points with a shifted 4×4 mesh. rev-vdW-DF2 and vdW-DF2 each relaxed the lowest structure and its references again, with no search of its own (so a looser form may be lower in it) and with the slab scaled to its own lattice, at 510 eV (570 for vdW-DF2). The free adsorbate is in a box, at Γ with 0.01 eV of smearing, relaxed from a conformer that the learned potential OrbMol chose. The DFT code's cutoffs are the middle of a smooth edge, and its single points have its search for lower electronic states. The slab's runs have no spin.", "slab": "The slab was cut from the bulk crystal, with 4 atomic layers. The lowest 2 are held at the bulk's places. Its cell has 64 Cu, and one adsorbate on one side, which is 1.14 per nm².", "search": "The learned potential PET-MAD with D3 and another learned potential proposed poses from 240 starts and 48 further moves. DFT took a few steps in 10 trials, and went on to relax 3. The search was for the whole molecule, and didn't look for its reactions, whose products may lie much lower. Starts were put in contact, so a barrier may lie between the gas and a structure here.", "known_errors": "Against 16 measured energies of NH₃ and small organic molecules on Cu, Ag, Au and Pt, r²SCAN+rVV10 failed our check. It missed them by 0.22 eV on average (31% of their mean), always binding too strongly, and changes between like cases by 0.22 eV (42%). The other methods' errors in the energies were 11% in rev-vdW-DF2, 34% in vdW-DF2 and 55% in RPBE (4 cases). None of those adsorbates had As. Against the RPA on its own structures, on Cu, Ru, Mo and TiN, r²SCAN+rVV10 bound molecules more strongly by 0.42 eV on average (44%, in 38 cases), and atoms and radicals by 0.45 eV (12%, in 17). rev-vdW-DF2 did so by 21% and 13%. In 70 random cases, two searches that were at least as thorough as this one differed by over 0.05 eV in five (by up to 1.2 eV, or about 50%), and in a sixth only one of them found a minimum with the molecule whole. So a lower structure is missed in a few per cent or more. In 25 cases, 1.3 to 2 times the area moved the energy by 0.02 eV on average (1%), and 0.19 at most. On ten metallic faces two more held layers moved CO's and O's energies by 0.06 eV on average (2%), and by 0.13 at most.", "adsorption_energy_eV": {"r²SCAN+rVV10": -1.62, "rev-vdW-DF2": -1.23, "vdW-DF2": -0.67}, "agreement": "The 3 functionals agree on the sign. They span 0.95 eV, or 59% of r²SCAN+rVV10's value.", "log10_of_the_desorption_rate_per_s": {"about": "Only an estimate, which takes the binding energy for the barrier. Its prefactor of 1e16 per second is assumed, and could be off by two or three powers of ten. Each 0.1 eV of error in the energy is about another, and r²SCAN+rVV10 mostly binds too strongly, so the true rate is probably higher, and may lie outside the range. A reaction may come first.", "150 °C": {"r²SCAN+rVV10": -3, "range_over_the_functionals": [-3, 8]}, "300 °C": {"r²SCAN+rVV10": 2, "range_over_the_functionals": [2, 10]}}, "in_r²SCAN+rVV10": {"geometry": {"about": "A bond here is a distance within 0.4 Å of the sum of two covalent radii, or 0.3 Å with H.", "binding": "Its As is bonded to 1 Cu of the surface; 1 of its N is bonded to 1 Cu of the surface.", "bonds_to_the_surface": {"adsorbate As (which had bonds to 3 N) to surface Cu": {"ang": [2.34], "bond_index_ICOBI": [0.27]}, "adsorbate N (which had bonds to 2 C and 1 As) to surface Cu": {"ang": [2.19], "bond_index_ICOBI": [0.16]}}, "height_of_its_lowest_N_over_the_outermost_Cu_ang": 2.37, "its_most_changed_bonds_free_and_adsorbed_ang": {"As–N": [[1.855, 1.968], [1.855, 1.827], [1.876, 1.882]], "C–N": [[1.448, 1.474], [1.447, 1.471], [1.456, 1.466], [1.448, 1.442]]}, "largest_move_in_the_slab_but_for_H_ang": {"Cu": 0.19}, "shortest_distance_to_its_periodic_images_ang": 3.73}, "parts_of_the_energy_eV": {"straining_the_slab": 0.12, "straining_the_adsorbate": 0.55, "between_its_periodic_images_without_the_slab": -0.04, "joining_the_two_in_those_shapes": -2.25}, "rVV10's_term_within_the_whole_eV": -0.88, "bader_charges_e": {"net_on_the_adsorbate's_atoms": 0.08, "at_its_closest_bonds_before_and_after": {"adsorbate As (which had bonds to 3 N)": [1.45, 1.42], "adsorbate N (which had bonds to 2 C and 1 As)": [-1.23, -1.14], "surface Cu": [-0.03, -0.01]}}, "dipole_of_the_free_adsorbate_debye": 0.56, "work_function_clean_and_covered_eV": [4.93, 3.17], "d_band_centre_of_the_clean_site_from_the_fermi_level_eV": {"Cu": -2.6}, "other_relaxed_structures": [{"binding": "Its As is bonded to 1 Cu of the surface.", "closest_bonds": ["adsorbate As (which had bonds to 3 N) to surface Cu, 2.42 Å"], "energy_from_the_same_zero_eV": -1.49}], "structure": {"about": "In Å, from the slab's nearest atom, with z along the outward normal.", "cell_ang": [[10.07, 0.0, 0.0], [-5.035, 8.721, 0.0], [0.0, 0.0, 27.0]], "adsorbate": ["As 2.12 -0.15 2.19", "C -0.19 1.40 2.71", "N 0.16 0.07 2.18", "C -0.67 -0.93 2.87", "H 0.48 2.16 2.30", "H -1.21 1.64 2.38", "H -0.15 1.43 3.80", "H -0.38 -1.06 3.92", "H -0.65 -1.89 2.36", "H -1.71 -0.58 2.84", "C 1.91 -2.93 2.87", "N 2.37 -1.63 3.33", "C 3.77 -1.74 3.73", "H 1.78 -3.58 3.75", "H 0.97 -2.88 2.34", "H 2.64 -3.42 2.20", "H 4.42 -2.08 2.91", "H 4.15 -0.79 4.10", "H 3.83 -2.48 4.53", "C 2.30 1.00 4.82", "N 2.70 1.06 3.43", "C 3.35 2.29 3.05", "H 1.75 0.08 5.02", "H 3.18 1.02 5.47", "H 1.67 1.86 5.09", "H 4.21 2.47 3.71", "H 3.74 2.23 2.03", "H 2.68 3.16 3.10"], "nearest_atoms_of_the_slab": ["Cu 0.00 0.00 0.00", "Cu 3.83 2.19 -0.21", "Cu 2.59 0.00 -0.10", "Cu 2.56 -4.36 -0.21", "Cu -1.23 -2.20 -0.21", "Cu 1.30 2.21 -0.22", "Cu -1.23 2.21 -0.22", "Cu 1.30 -2.20 -0.23", "Cu 3.84 -2.20 -0.21", "Cu 0.04 -4.36 -0.21", "Cu -2.50 0.00 -0.20", "Cu 2.56 4.37 -0.19", "Cu 0.04 4.37 -0.19", "Cu 6.33 2.18 -0.20", "Cu 5.10 0.00 -0.19", "Cu 6.34 -2.18 -0.18"]}}, "as_the_other_functionals_relaxed_it": {"rev-vdW-DF2": {"lattice_longer_by_percent": 1.3, "bond_from_its_As_to_Cu_ang": 2.4}, "vdW-DF2": {"lattice_longer_by_percent": 5.4, "bond_from_its_As_to_Cu_ang": 2.77}}, "orbital_levels_from_the_vacuum_eV": {"about": "An empty level within 1.2 eV of the vacuum is left out.", "r²SCAN+rVV10": {"free_adsorbate": {"highest_filled": -4.72}}}, "runs_below": "They are those on the slab with its adsorbate, and any that ran out of memory. The references' had like inputs, and are left out with their warnings. The first steps were stopped after six on purpose, which the DFT code can call a failure.", "run_times": ["relaxations with a learned potential, and not DFT (92 atoms): 33 s on one shared H100.", "search for poses with the learned potential PET-MAD-S 1.6.0 and D3 (92 atoms): 1,796 s on 16 vCPUs (AMD EPYC).", "r²SCAN+rVV10 first steps from several poses in the DFT code, 3 runs (92 atoms): 574 to 1,166 s each on 8 vCPUs (AMD EPYC).", "r²SCAN+rVV10 relaxation, 3 runs (92 atoms): 177 to 586 s each on 8 vCPUs (AMD EPYC).", "r²SCAN+rVV10 single point, 2 runs (92 atoms): 398 to 868 s each on 16 vCPUs (AMD EPYC).", "rev-vdW-DF2 relaxation (92 atoms): 458 s on 8 vCPUs (AMD EPYC).", "rev-vdW-DF2 single point (92 atoms): 143 s on 16 vCPUs (AMD EPYC).", "vdW-DF2 relaxation (92 atoms): 425 s on 8 vCPUs (AMD EPYC).", "vdW-DF2 single point (92 atoms): 150 s on 16 vCPUs (AMD EPYC)."]}